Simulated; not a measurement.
{"formula": "Zr2Al3C4", "space_group": "P6_3/mmc", "property": "surface energy and work function", "of": {"face": "(1 0 -1 0)", "termination": "Al2C (out of Al4C4), with AlC2 (out of Zr2AlC2) at 0.97 Å, 2 Zr (out of Zr2AlC2) at 1.93 Å, Al2C3 (out of Al4C4) at 2.90 Å and Zr2AlC2 at 3.87 Å beneath it as cut"}, "method": {"name": "r²SCAN on a slab", "program": "dft", "known_error": "In our r²SCAN tests, work functions were 0.2 eV too low on average and up to 0.7 (37 faces of 16 crystals), and five elements' mean surface energies within 21% of measurement; compounds' are untested."}, "notes": ["The surface stress is rough: in our test on one face of a metal, it went from 0.8 to 1.9 N/m with the mesh and the thickness.", "The cut isn't flat, but goes round some atoms.", "The slab is bare and stoichiometric. A learned potential (PET-OMat) chose its cut and starting positions, from which r²SCAN relaxed it. A reconstruction may have been missed, and no other thickness was tried."], "structure": {"cell": {"a": 3.349, "c": 22.228}, "sites": [["Zr", "4f", "1/3", "2/3", 0.5587], ["Al", "2c", "1/3", "2/3", 0.25], ["Al", "4e", 0, 0, 0.1597], ["C", "2a", 0, 0, 0], ["C", "2b", 0, 0, 0.25], ["C", "4f", "1/3", "2/3", 0.1289]], "relaxed_in": "r²SCAN", "starting_structure": "a calculated one from the Materials Project", "slab": {"atoms": 72, "thickness_A": 11.6, "surface_cell": {"a": 3.35, "b": 22.23, "gamma": 90.0}}}, "values": {"surface_energy_J_per_m2": 2.16, "work_function_eV": 3.15, "tensile_surface_stress_averaged_over_directions_N_per_m": 1.7, "outer_atoms_move_out_from_slab_middle_A": {"Al": -0.25, "C": -0.04}}, "ground_state": {"method": "r²SCAN", "program": "dft", "energy_above_hull_meV_per_atom": 0, "magnetic_order": "none"}, "notes_on_the_results": {"notes": ["The cut breaks 16.1 Zr–Zr (3.25 to 3.35 Å), 10.7 Zr–Al (2.96 Å), 10.7 Zr–C (2.33 to 2.48 Å) and 8.1 Al–C (1.93 to 2.05 Å) bonds per nm², for the two new faces together."]}, "run_times": {"this_property": ["The learned potential PET-OMat, first guess at the structure, which DFT may not use (18 atoms): 15 s on 4 vCPUs (Intel Xeon).", "The learned potential PET-OMat, screening and relaxations of candidate slabs, 4 runs: from 49 s (at most 112 atoms, 1 face) to 4.3 min (at most 200 atoms, 8 faces) on 16 vCPUs (AMD EPYC), summing to 8.9 min.", "r²SCAN relaxation in a fixed cell (18 atoms, 121 k-points, cell with vacuum, 5 steps): 37 s on 4 vCPUs (Intel Xeon 6975P-C).", "r²SCAN single point, 2 runs (18 atoms): 25 s (289 k-points, cell with vacuum) and 29 s (867 k-points) on 4 vCPUs (Intel Xeon 6975P-C).", "r²SCAN relaxation in a fixed cell, 2 runs (72 atoms, 22 k-points, cell with vacuum): 90 s (8 steps) and 1.9 min (7 steps) on 16 vCPUs (AMD EPYC).", "r²SCAN single point, 4 runs: from 28 s (18 atoms, 1,173 k-points) to 2.5 min (72 atoms, 51 k-points, cell with vacuum) on 16 vCPUs (AMD EPYC), summing to 4.6 min.", "Together these used 4.7 vCPU-hours.", "These runs were for 3 cuts of its faces together."]}}